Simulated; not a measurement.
{"formula": "Fe2F5·2H2O", "space_group": "C2/c", "property": "lattice thermal conductivity", "of": {"temperature_K": 300}, "method": {"name": "the phonons' Boltzmann equation with three-phonon, four-phonon and isotope scattering but none by spins, and wave-like tunnelling between branches, on forces from r²SCAN+U", "program": "The DFT code, phono3py 4.13 and FourPhonon 1.3, with our own scripts for the force constants", "known_error": "In our tests near 300 K, some in PBEsol, crystals that were too anharmonic for this method or had imaginary modes came out at 0.3 to 4 times the measured value."}, "notes": ["The forces are those of the antiferromagnetic state that was calculated, at 0 K. Heat that the spins carry is left out, and so is their scattering of phonons. That scattering would lower the lattice's part, above all where the spins are disordered. In our test at 300 K, MnF₂, MnO and MnTe, and NiO and Fe₂O₃ with a U, came out at 0.7 to 1.4 times their measured conductivities, but Cr₂O₃ at 3.4 times.", "An element's sites are numbered in the order in which the structure lists them.", "Wavevectors q are in the reciprocal axes of the conventional cell.", "The remaining notes are on the crystal's structure and ground state.", "In our tests on five chlorides and bromides, the gap in r²SCAN with a U was up to 1.5 eV too narrow. We have tested no fluoride, whose gap may be several eV too narrow.", "r²SCAN+U can choose the wrong magnetic order, or give one to a crystal that really has none.", "With a U, an order of the d orbitals can distort a crystal far more than it really does."], "caution": "Some of these results are doubtful; see the notes after them.", "values": {"conductivity_W_per_m_K": null}, "structure": {"cell": {"a": 13.242, "b": 6.562, "c": 7.48, "beta": 123.98}, "sites": [["Fe", "4a", 0, 0, 0], ["Fe", "4c", 0.25, 0.25, 0], ["O", "8f", 0.1875, 0.4478, 0.438], ["H", "8f", 0.1608, 0.3716, 0.3077], ["H", "8f", 0.1654, 0.3664, 0.5198], ["F", "4e", 0, 0.0842, 0.25], ["F", "8f", 0.124, 0.2021, 0.669], ["F", "8f", 0.1256, 0.1996, 0.0774]], "relaxed_in": "r²SCAN+U (U = 2.5 eV on Fe)", "starting_structure": "a measured one from the Crystallography Open Database"}, "ground_state": {"method": "r²SCAN+U", "program": "dft", "energy_above_hull_meV_per_atom": 1, "magnetic_order": "antiferromagnetic", "kind_of_order_is_decided_in_this_method": false}, "notes_on_the_results": {"notes": ["Those differ slightly, which adds to the error of any difference between the runs, and can by itself fail a check.", "The conductivity isn't settled, since the calculation gives its phonons a mean width of 63.5% of their frequencies, counting none as over 100%, which is too wide for the method, whose limit is 8%. That width may be the method's error, since the crystal has stiff bonds, with phonons up to 3699 cm⁻¹, and where such bonds swing, as in a molecular ion, this method can overstate four-phonon scattering. Without four-phonon scattering, whose calculated rates are unsure once they are so high, the mean width would be 5.5%. The fitted force constants give no imaginary phonon.", "The solution itself came to 1.38 W/(m K), as a mean over directions. That and the figures below may be far off, and count as no values. In our tests, crystals that were too anharmonic mostly came out at 0.4 to 0.9 times their measured conductivities, but CuI at 4 times. The force constants were fitted to the forces in 70 randomly displaced supercells, with Born charges found by perturbation theory with PBEsol+U, on the crystal as relaxed in that, with a U of 3.5 eV on Fe.", "By direction, the solution came to 1.13 W/(m K) along a, 1.28 along b and 2.05 along c, and its principal values are 0.81, 1.28 and 2.05. The lowest lies 3° from the normal to b and c.", "The heat capacity is 2.75 MJ/(m³ K). In displacements as large as classical thermal motion's, the cubic forces are 21% of the harmonic ones. The strongest bonds set that figure, which says little of a loosely held atom. Over all the modes, most of which carry little heat, the phonons' widths are on average 63.5% of their frequencies, and would be 5.5% without four-phonon scattering. Four-phonon collisions make 75% of the scattering of those that carry the heat.", "Half of the heat is carried by phonons below 38 cm⁻¹, and nine tenths below 210, in a spectrum that reaches 3699 and whose widest gap runs from 1686 to 3596. Half is carried by free paths of over 2.9 nm, in modes that hold 0.35% of the heat capacity. Half is carried by phonons that are faster than 2.7 km/s, and half by those that live longer than 1.0 ps. These medians follow whichever modes still carry the heat, so more scattering can raise them. Those figures are of the mean over directions. In the worst one, half of the heat is carried by modes that hold 0.21% of the heat capacity, and the carriers' velocities have a median component that way of 1.9 km/s, and their lifetimes a median of 1.0 ps. In the best, those are 0.25%, 2.2 km/s and 0.30 ps.", "By frequency, in steps of 50 cm⁻¹ from zero, the shares of the heat are 57, 18, 7, 6, 4 and 4%, with 3% above 300. By branch, counted from the lowest at each wavevector, the first 6 carry 27, 32, 12, 1, 1 and 1%, and the other 72 together 26%.", "These are the 8 modes with the largest shares of the heat on this mesh of 210 wavevectors, each with its number of equivalent wavevectors, its frequency, speed and lifetime, and their joint share: branch 2 at q = (0, 1/7, 0), ×2, 23 cm⁻¹, 3.1 km/s, 7.1 ps, 7.4%; branch 1 at q = (0, 0, 1/5), ×2, 31 cm⁻¹, 2.8 km/s, 4.5 ps, 5.4%; branch 2 at q = (1/3, 1/7, −1/5), ×4, 38 cm⁻¹, 2.8 km/s, 2.7 ps, 5.1%; branch 3 at q = (0, 1/7, 0), ×2, 34 cm⁻¹, 4.4 km/s, 2.4 ps, 4.8%; branch 1 at q = (1/3, 0, −1/5), ×2, 26 cm⁻¹, 2.7 km/s, 3.5 ps, 3.9%; branch 2 at q = (1/3, 1/7, 0), ×4, 37 cm⁻¹, 2.7 km/s, 2.0 ps, 3.6%; branch 2 at q = (1/3, 0, 0), ×2, 31 cm⁻¹, 2.8 km/s, 2.7 ps, 3.4%; branch 1 at q = (0, 1/7, 0), ×2, 22 cm⁻¹, 3.0 km/s, 3.5 ps, 3.3%. The modes nearest Γ also stand for the longer waves that the mesh misses, so their shares, and those of the lowest frequencies, depend on the mesh. The four-phonon rates are sampled at random, so the lifetime and share of a mode that is scattered mostly that way can be far off.", "It would be 89% higher without four-phonon scattering, the same with one isotope of each element, and the same by relaxation times. Tunnelling between modes gives 86% of it, or 1.2 W/(m K), which is left out of the shares of the heat above. Our own correction for the longest sound waves, which phono3py's mesh samples poorly, gives 3% of the conductivity. In grains of 100 nm, whose walls scatter every phonon, it is 1.37 W/(m K), or 99% as much. That includes 1.2 W/(m K) of tunnelling, which was calculated again with the walls' scattering added to the modes' widths. Of the heat in those grains, tunnelling aside, half is carried below 43 cm⁻¹ and nine tenths below 220, and the lowest three branches carry 70%. With tunnelling, the conductivity within such a grain is 1.13 W/(m K) along a, 1.26 along b and 2.04 along c. Tunnelling isn't calculated again for the mean values without four-phonon scattering and with one isotope of each element, but is held at 1.2 W/(m K).", "By the fitted force constants, the lowest optical mode at Γ is 80 cm⁻¹, with 77% of its kinetic energy on O and 12% on F; and the lowest mode of the waves that double the cell, at the zone-boundary point q = (1, 0, 0), is 41 cm⁻¹, with 52% of its kinetic energy on F (26% on F2 and 26% on F3), 31% on Fe (31% on Fe2) and 14% on O. A mode can be low because its atoms are heavy, so these shares needn't show which atom is held most loosely.", "At 300 K its phonons are strongly damped. Heat then also shifts their frequencies, which is left out, and can change the value by a third or more. The widths and the four-phonon share may be too high, and the conductivity too low, since the crystal has stiff bonds, with phonons up to 3699 cm⁻¹, and where such bonds swing, as in a molecular ion, this method can overstate four-phonon scattering. Hydrogen's zero-point motion is large, and its effect on the force constants is left out. In our test, r²SCAN gave LiH 1.5 times its measured conductivity, and NaH 3 times a pressed pellet's.", "A separate calculation of its harmonic spectrum, by frozen waves, found no imaginary mode at its own wavevectors.", "The remaining notes are on the crystal's structure and ground state.", "The crystal's structure is within 0.1 Å of space group Imma.", "The crystal's relaxation began in space group Imma with 26 atoms in the primitive cell, and didn't keep that symmetry.", "The magnetic order is undecided, since the lowest states are too close to rank with confidence."]}, "run_times": {"this_property": ["Drawing of randomly displaced supercells: 3 s on 4 vCPUs (AMD EPYC).", "r²SCAN+U single point, 73 runs (spin-polarised): from 40 s (78 atoms, 9 k-points) to 11 min (130 atoms, 12 k-points) on 16 vCPUs (AMD EPYC), summing to 2.4 h.", "r²SCAN+U single point, with its SCF unconverged (78 atoms, 9 k-points, spin-polarised): 6.9 min on 16 vCPUs (AMD EPYC).", "r²SCAN+U single point (78 atoms, 9 k-points, spin-polarised): 18 min on 16 vCPUs (AMD EPYC).", "PBEsol+U single point, 2 runs (26 atoms, 36 k-points, spin-polarised): 22 to 28 s each on 4 vCPUs (AMD EPYC).", "PBEsol+U single point, 2 runs (26 atoms, spin-polarised): 28 s (144 k-points) and 34 s (192 k-points) on 16 vCPUs (AMD EPYC).", "PBEsol+U search for the lowest filling of the orbitals (26 atoms, 16 k-points, spin-polarised, light settings): 22 s on 4 vCPUs (AMD EPYC).", "PBEsol+U relaxation (26 atoms, 72 k-points, spin-polarised, 6 steps): 26 s on 16 vCPUs (AMD EPYC).", "PBEsol+U single point with band energies, 2 runs (26 atoms, 144 k-points, spin-polarised): 37 s (bands at 93 k-points) and 54 s (bands at 276 k-points) on 16 vCPUs (AMD EPYC).", "PBEsol+U DFPT permittivity and Born charges with their ground state (26 atoms, 120 k-points, further k-points of its own for the field's response, spin-polarised): 5.4 min on 16 vCPUs (AMD EPYC).", "phono3py and FourPhonon, phonon Boltzmann transport with three-phonon scattering and randomly sampled four-phonon processes, after a fit of force constants to given forces (26 atoms, 210 three-phonon q-points): 9.4 min on 16 vCPUs (AMD EPYC).", "Together these used 50 vCPU-hours."]}}